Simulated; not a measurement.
{"material": "ZnO with Mg on 50% of the cation sites, stress-free", "wanted": "its permittivity, stiffness and piezoelectric constants", "series": ["ZnO with n Mg on cation sites, in a cell of 48 formula units, stress-free: the number n changes", "Wurtzites with 24 Mg on cation sites, in a cell of 48 formula units, stress-free: the host changes", "ZnO with 24 X on cation sites, in a cell of 48 formula units, stress-free: the element X changes", "ZnO with 24 Mg on cation sites, in a cell of 48 formula units, stress-free: the dopants' arrangement changes"], "method": "Plane-wave PAW DFT in our DFT code, at 0 K, in a neutral periodic cell of 48 formula units, Zn24Mg24O48, with a smooth cutoff centred at 570 eV (510 in HSE06). Structures were searched with the learned potential PET-MAD, and relaxed on the forces of r²SCAN+rVV10. The cations are in one fixed quasi-random arrangement. The cell's a and c are relaxed, and it keeps its hexagonal shape. Values in r²SCAN, PBEsol, LDA and HSE06 are each relaxed again in that functional, on its own lattice. Gaps are between the last filled and the first empty level on four k-points that include Γ, after a search for lower electronic states. Optical permittivities and Born charges are by perturbation theory, on k-points that our DFT code refines. The ions' harmonic response, the stiffness and the Berry phases are by finite differences on a shifted 2×2×2 k-mesh, and in HSE06 on those four points.", "definitions": "Permittivities are relative and at fixed strain, stiffnesses are at fixed field, and piezoelectric constants are the proper ones. All are those of one domain, with no part from moving walls, hopping defects or a change of phase. Axis 3 is c, from a cation to the anion that it bonds along c, and the tensors are averaged about it. d33f = e33/C33 and e31f = e31 − e33·C13/C33 are a clamped film's, kt² = e33²/(e33² + ε₀·ε33·C33), and the sound speed is the longitudinal one at open circuit. The effective polar frequency is that at which one vibration with all the Born charges' strength would give the ions' part of the permittivity. The shifts are means along axis 3, for a field or a strain along it, and linearity is tested only there. Coordinations are Hoppe's effective ones.", "known_errors": ["Mean errors of r²SCAN+rVV10 against measurements at room temperature, with marks that were set beforehand: undoped wurtzites' stiffness, 5% on 15 values (mark 10%); undoped wurtzites' piezoelectric constants, 17% on 6 values (mark 20%); undoped wurtzites' static permittivity, 8% on 5 values (mark 15%); d33 in wurtzite alloys other than AlScN, 57% on 4 values (mark 30%), which misses; their gain in d33, 37% on 6 changes with doping (mark 50%); wurtzites' optical permittivity, 12% on 11 values (mark 10%) and 37% on 5 changes with doping (mark 50%), which misses.", "For ZnO and its alloys alone, the sizes were off by these amounts: static permittivity +12 to +18% (2 values); constants e +9 to +43% (3 values); constants d +71 to +122% (2 values); stiffness −19 to +14% (5 values); optical permittivity +13 to +20% (7 values).", "Most alloys' measured values are films' or resonators', and laboratories differ by up to about half, so that error may not all be the method's. Strained films, GaN's piezoelectric constants and hosts other than AlN, GaN and ZnO weren't checked against measurements.", "Against denser k-meshes, in three alloys, the semilocal permittivities, stiffnesses and e33 moved by 0.2% at most, and the shears' e by under 2%.", "In 8 polar cells VASP, along our DFT code's patterns of shifts, differed on average by 12.6% in the ions' part of ε33, 1.2% in e33 and 0.3% in C33.", "In 12 nitride alloys, the standard deviation between two or three quasi-random arrangements was 0 to 8% in e33, 1 to 12% in d33f and 0 to 5% in ε33."], "phases": {"wurtzite": {"static_permittivity_33": {"r²SCAN+rVV10": 7.76, "r²SCAN": 7.83, "PBEsol": 8.43, "LDA": 7.97, "HSE06": 7.66}, "static_permittivity_11": {"r²SCAN+rVV10": 6.69, "r²SCAN": 6.76, "PBEsol": 7.29, "LDA": 6.93, "HSE06": 6.58}, "optical_permittivity_33": {"r²SCAN+rVV10": 3.47, "r²SCAN": 3.45, "PBEsol": 3.85, "LDA": 3.77, "HSE06": 3.22}, "optical_permittivity_11": {"r²SCAN+rVV10": 3.4, "r²SCAN": 3.38, "PBEsol": 3.76, "LDA": 3.68, "HSE06": 3.17}, "e33_C_per_m2": {"r²SCAN+rVV10": 1.54, "r²SCAN": 1.48, "PBEsol": 1.48, "LDA": 1.56, "HSE06": 1.41}, "e31_C_per_m2": {"r²SCAN+rVV10": -0.66, "r²SCAN": -0.64, "PBEsol": -0.64, "LDA": -0.68, "HSE06": -0.6}, "e15_C_per_m2": {"r²SCAN+rVV10": -0.46, "r²SCAN": -0.45, "PBEsol": -0.45, "LDA": -0.48, "HSE06": -0.42}, "d33_pm_per_V": {"r²SCAN+rVV10": 17.7, "r²SCAN": 16.0, "PBEsol": 17.3, "LDA": 17.7, "HSE06": 14.3}, "d31_pm_per_V": {"r²SCAN+rVV10": -7.8, "r²SCAN": -7.1, "PBEsol": -7.7, "LDA": -7.9, "HSE06": -6.3}, "d15_pm_per_V": {"r²SCAN+rVV10": -9.9, "r²SCAN": -9.4, "PBEsol": -10.4, "LDA": -10.6, "HSE06": -8.4}, "d33f_pm_per_V": {"r²SCAN+rVV10": 8.5, "r²SCAN": 8.06, "PBEsol": 8.5, "LDA": 8.3, "HSE06": 7.64}, "e31f_C_per_m2": {"r²SCAN+rVV10": -1.57, "r²SCAN": -1.46, "PBEsol": -1.49, "LDA": -1.6, "HSE06": -1.35}, "thickness_coupling_kt2_percent": {"r²SCAN+rVV10": 16.0, "r²SCAN": 14.7, "PBEsol": 14.4, "LDA": 15.5, "HSE06": 13.7}, "C33_GPa": {"r²SCAN+rVV10": 182, "r²SCAN": 183, "PBEsol": 174, "LDA": 188, "HSE06": 185}, "C11_GPa": {"r²SCAN+rVV10": 207, "r²SCAN": 205, "PBEsol": 195, "LDA": 210, "HSE06": 208}, "C12_GPa": {"r²SCAN+rVV10": 119, "r²SCAN": 115, "PBEsol": 111, "LDA": 123, "HSE06": 111}, "C13_GPa": {"r²SCAN+rVV10": 107, "r²SCAN": 102, "PBEsol": 100, "LDA": 111, "HSE06": 98}, "C44_GPa": {"r²SCAN+rVV10": 47, "r²SCAN": 47, "PBEsol": 44, "LDA": 45, "HSE06": 50}, "sound_speed_along_c_km_per_s": {"r²SCAN+rVV10": 7.08, "r²SCAN": 7.08, "PBEsol": 6.91, "LDA": 7.08, "HSE06": 7.1}, "gap_eV": {"r²SCAN+rVV10": 2.44, "r²SCAN": 2.48, "PBEsol": 1.86, "LDA": 1.98, "HSE06": 3.67}, "lattice_constants_A": {"r²SCAN+rVV10": [3.247, 5.132], "r²SCAN": [3.254, 5.151], "PBEsol": [3.255, 5.155], "LDA": [3.215, 5.093], "HSE06": [3.26, 5.158]}, "what_explains_them_in_r²SCAN+rVV10": {"c_over_a": 1.581, "mean_u": 0.3854, "least_and_most_buckling_of_a_column_A": [0.58, 0.59], "volume_per_cation_site_A3": 23.43, "density_g_per_cm3": 4.311, "by_element": {"Zn": {"coordination": 4.0, "bond_A": 1.974, "bader_charge_e": 1.27, "born_charge_11_33_e": [1.98, 2.02], "shift_against_O_pm_per_MV_per_cm": 0.29, "shift_against_O_pm_per_percent_of_strain": 1.32}, "Mg": {"coordination": 4.0, "bond_A": 1.963, "bader_charge_e": 1.73, "born_charge_11_33_e": [1.87, 1.95], "shift_against_O_pm_per_MV_per_cm": 0.26, "shift_against_O_pm_per_percent_of_strain": 1.5}, "O": {"coordination": 4.0, "bond_A": 1.968, "bader_charge_e": -1.5, "born_charge_11_33_e": [-1.92, -1.99]}}, "effective_polar_frequency_11_33_per_cm": [463, 419], "ions'_part_of_the_permittivity_33": {"linear": 4.28, "between fields of ±1 MV/cm": 4.29}, "with_the_ions_clamped": {"e33_C_per_m2": -0.39, "C33_GPa": 283}, "ions'_part_of_e33_C_per_m2": {"linear": 1.93, "between strains of ±0.5%": 1.93}}}}, "changes": {"from": "ZnO, stress-free", "the wurtzite phase's static permittivity along c": {"r²SCAN+rVV10": -1.76, "r²SCAN": -1.82, "PBEsol": -2.43, "LDA": -2.14, "HSE06": -1.38, "methods_agree_on_the_sign": "yes"}, "the wurtzite phase's e33, in C/m²": {"r²SCAN+rVV10": 0.21, "r²SCAN": 0.22, "PBEsol": 0.23, "LDA": 0.24, "HSE06": 0.25, "methods_agree_on_the_sign": "yes"}, "the wurtzite phase's d33 with its plane clamped, in pm/V": {"r²SCAN+rVV10": 2.55, "r²SCAN": 2.35, "PBEsol": 2.75, "LDA": 2.79, "HSE06": 2.34, "methods_agree_on_the_sign": "yes"}, "the wurtzite phase's thickness coupling kt², in %": {"r²SCAN+rVV10": 7.4, "r²SCAN": 6.9, "PBEsol": 7.5, "LDA": 8.0, "HSE06": 6.6, "methods_agree_on_the_sign": "yes"}, "the wurtzite phase's C33, in GPa": {"r²SCAN+rVV10": -41, "r²SCAN": -38, "PBEsol": -43, "LDA": -51, "HSE06": -34, "methods_agree_on_the_sign": "yes"}}, "r²SCAN+rVV10_structure_of_the_wurtzite_phase": {"cell_A": [[9.742, 0.0, 0.0], [0.0, 11.249, 0.0], [0.0, 0.0, 10.265]], "fractional_positions": {"Zn": "0.9989 0.9977 0.9995; 0.1690 0.2492 0.9998; 0.0014 0.0009 0.5002; 0.1645 0.2517 0.4997; 0.9999 0.1673 0.7506; 0.1687 0.4161 0.7517; 0.0000 0.6651 0.2487; 0.9994 0.4983 0.5007; 0.0011 0.6669 0.7505; 0.3337 0.1680 0.2513; 0.4997 0.4165 0.2511; 0.5019 0.2505 0.5015; 0.5008 0.9166 0.2499; 0.4979 0.9173 0.7516; 0.8321 0.2494 0.0009; 0.6651 0.0003 0.5009; 0.8335 0.2493 0.5002; 0.6662 0.1673 0.7514; 0.8330 0.4168 0.7508; 0.6646 0.4997 0.0000; 0.8327 0.9154 0.2509; 0.6695 0.5007 0.4994; 0.8330 0.7474 0.5005; 0.6674 0.6671 0.7520", "Mg": "0.9991 0.1657 0.2469; 0.1668 0.4164 0.2484; 0.9998 0.4993 0.9978; 0.1661 0.7496 0.0005; 0.1647 0.9161 0.2508; 0.1652 0.7495 0.5003; 0.1660 0.9174 0.7505; 0.3327 0.0019 0.0011; 0.4996 0.2520 0.9992; 0.3337 0.0008 0.4993; 0.3335 0.1665 0.7485; 0.5019 0.4177 0.7485; 0.3356 0.5005 0.0006; 0.4989 0.7508 0.9993; 0.3338 0.6669 0.2521; 0.3322 0.5000 0.5006; 0.5015 0.7500 0.5013; 0.3320 0.6663 0.7513; 0.6681 0.9991 0.9984; 0.6659 0.1660 0.2495; 0.8328 0.4164 0.2478; 0.8356 0.7500 0.9980; 0.6672 0.6674 0.2486; 0.8335 0.9181 0.7473", "O": "0.9994 0.9991 0.1928; 0.1659 0.2497 0.1930; 0.9998 0.1667 0.4392; 0.1670 0.4176 0.4402; 0.0003 0.0006 0.6930; 0.1668 0.2500 0.6926; 0.0001 0.1663 0.9441; 0.1682 0.4173 0.9452; 0.9998 0.4982 0.1898; 0.1678 0.7500 0.1931; 0.0001 0.6654 0.4424; 0.1678 0.9160 0.4428; 0.0009 0.4993 0.6941; 0.1674 0.7511 0.6925; 0.0010 0.6658 0.9434; 0.1681 0.9161 0.9429; 0.3316 0.0001 0.1936; 0.5005 0.2500 0.1910; 0.3335 0.1676 0.4450; 0.5000 0.4176 0.4450; 0.3316 0.0005 0.6916; 0.4997 0.2511 0.6947; 0.3352 0.1668 0.9402; 0.4992 0.4170 0.9399; 0.3329 0.5008 0.1930; 0.4997 0.7492 0.1921; 0.3335 0.6671 0.4446; 0.4992 0.9161 0.4434; 0.3348 0.5005 0.6926; 0.4991 0.7495 0.6937; 0.3328 0.6668 0.9434; 0.4991 0.9177 0.9448; 0.6671 0.0001 0.1905; 0.8324 0.2496 0.1939; 0.6666 0.1663 0.4410; 0.8338 0.4157 0.4400; 0.6658 0.0003 0.6942; 0.8330 0.2502 0.6927; 0.6651 0.1661 0.9449; 0.8328 0.4165 0.9437; 0.6666 0.5005 0.1934; 0.8335 0.7494 0.1900; 0.6660 0.6671 0.4403; 0.8332 0.9161 0.4448; 0.6677 0.5010 0.6922; 0.8338 0.7507 0.6938; 0.6668 0.6680 0.9454; 0.8327 0.9155 0.9389"}}, "run_times": ["one phase's search with PET-MAD, and its r²SCAN+rVV10 relaxations in our DFT code (96 atoms): 93 s on 4 vCPUs (AMD EPYC).", "one phase's search with PET-MAD, and its r²SCAN+rVV10 relaxations in our DFT code (96 atoms): 87 s on 8 vCPUs (AMD EPYC).", "r²SCAN+rVV10 relaxations and responses to fields and strains, for 1 phase, in our DFT code (96 atoms): 4,542 s on 8 vCPUs (AMD EPYC).", "the phases relaxed again in r²SCAN, in our DFT code, with steps from PET-MAD (96 atoms): 57 s on 4 vCPUs (AMD EPYC).", "r²SCAN relaxations and responses to fields and strains, for 1 phase, in our DFT code (96 atoms): 67 s on one H200.", "the phases relaxed again in PBEsol, in our DFT code, with steps from PET-MAD (96 atoms): 44 s on 4 vCPUs (AMD EPYC).", "PBEsol relaxations and responses to fields and strains, for 1 phase, in our DFT code (96 atoms): 70 s on one H200.", "the phases relaxed again in LDA, in our DFT code, with steps from PET-MAD (96 atoms): 38 s on 4 vCPUs (AMD EPYC).", "LDA relaxations and responses to fields and strains, for 1 phase, in our DFT code (96 atoms): 56 s on one H200.", "HSE06 relaxations and responses to fields and strains, for 1 phase, in our DFT code (96 atoms): 217 s on one H100."]}